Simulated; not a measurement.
{"formula": "Ba3SbP", "space_group": "Cmmm", "property": "band gap", "method": {"name": "HSE06, without phonons or spin–orbit coupling, but for the values that name the coupling", "program": "dft", "known_error": "In our tests on 27 semiconductors to which it gave under 1 eV, HSE06 missed the measured gap by 0.2 eV on average."}, "notes": ["The change that spin–orbit coupling makes to the gap is from HSE06 made self-consistent with it.", "In our tests on 16 gaps under 4 eV, HSE06 with the coupling was 0.2 eV narrower than measured on average, and it can be 1 eV narrower in an ionic crystal."], "caution": "Some of these results are doubtful; see the notes after them.", "structure": {"cell": {"a": 10.999, "b": 16.091, "c": 4.676}, "sites": [["Ba", "4i", 0, 0.3442, 0], ["Ba", "8q", 0.1899, 0.1176, 0.5], ["Sb", "2a", 0, 0, 0], ["Sb", "2c", 0.5, 0, 0.5], ["P", "4e", 0.25, 0.25, 0]], "relaxed_in": "r²SCAN+rVV10", "starting_structure": "a calculated one from the Alexandria database"}, "values": {"band_gap_eV": 0.34, "gap_type": "direct", "valence_top_at": "Γ", "conduction_bottom_at": "Γ", "least_direct_gap_eV": 0.34, "band_gap_with_spin_orbit_eV": 0.26, "least_direct_gap_with_spin_orbit_eV": 0.26}, "ground_state": {"method": "r²SCAN+rVV10", "program": "dft", "energy_above_hull_meV_per_atom": 86, "band_gap_eV": 0.08, "band_gap_with_spin_orbit_eV": 0.0, "magnetic_order": "none"}, "notes_on_the_results": {"notes": ["In so narrow a gap the coupling may have inverted the bands, which this calculation doesn't check.", "The remaining notes are on the crystal's structure and ground state.", "Another structure of this formula, one from Alexandria in space group P2_1/c, lies 56 meV per atom below the crystal."]}, "run_times": {"this_property": ["HSE06 single point with band energies, 2 runs (10 atoms, 54 k-points): 18 s (bands at 4 k-points) and 27 s (bands at 5 k-points) on 32 vCPUs.", "HSE06 single point with band energies, 5 runs (10 atoms): from 9 s to 21 s (both of those: 12 k-points, bands at 4 k-points) on 16 vCPUs (AMD EPYC), summing to 75 s.", "HSE06+SOC single point (10 atoms, 24 k-points): 1.8 min on 16 vCPUs (AMD EPYC).", "HSE06+SOC single point with band energies, 2 runs (10 atoms, 24 k-points, bands at 5 k-points): 77 to 78 s each on 32 vCPUs (AMD EPYC).", "Together these used 2.6 vCPU-hours."]}}